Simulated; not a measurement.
{"formula": "Rb2TlPbF6", "space_group": "C2", "property": "relaxed structure and formation energy", "method": {"name": "r²SCAN", "program": "dft", "known_error": "On oxides and halides in our tests, it missed measured formation enthalpies by 0.07 eV per atom and volumes by 1% on average. Its competing phases and elements may have used any of our builds. Put on one zero, their energies agreed within 0.13 meV per atom in nine of ten, but about one magnetic run in fifty ended in another state."}, "notes": ["A learned potential took the relaxation's first steps, and DFT finished it. No distortion of lower symmetry was looked for, except any that an order of spins or orbitals brings, so the crystal may be unstable against one.", "The values with spin–orbit coupling rest on a further run, with no atom moved and the spins started along c. All the others leave it out. In our tests on four compounds of Pb, formation energies lay 0.12 eV per atom below measured enthalpies on average without the coupling, and 0.03 below with it.", "The hull is built from a list of measured and predicted phases of these elements, in the same method. Most of those were relaxed by a learned potential and then loosely by DFT, which in a few left the potential's cell as it was.", "Without spin–orbit coupling, which lowers free atoms of Tl, Pb, Bi and Po, the cohesive energy is too high.", "A label such as F1 counts that element's sites, in the structure's order.", "The formation energy is relative to bcc Rb, hcp Tl, fcc Pb and F₂ molecules.", "Our list of phases has no other structure of this formula, so none was compared.", "Its gap is called direct or indirect in the zone of the magnetic cell, which is twice as large as the crystal's primitive cell and folds its bands.", "r²SCAN can choose the wrong magnetic order, or give one to a crystal that really has none."], "caution": "Some of these results are doubtful; see the notes after them.", "structure": {"cell": {"a": 11.354, "b": 6.592, "c": 6.683, "beta": 125.61}, "sites": [["Rb", "4c", 0.2486, 0, 0.2353], ["Tl", "2a", 0, 0.5122, 0], ["Pb", "2b", 0, 0.0118, 0.5], ["F", "4c", 0.0532, 0.257, 0.8068], ["F", "4c", 0.0555, 0.7573, 0.8029], ["F", "4c", 0.2508, 0.0514, 0.6554]], "relaxed_in": "r²SCAN", "before_relaxation": {"source": "a calculated one from the Alexandria database", "space_group": "C2", "cell": {"a": 11.597, "b": 6.713, "c": 6.752, "beta": 125.59}, "sites": [["Rb", "4c", 0.2499, 0, 0.2348], ["Tl", "2a", 0, 0.5081, 0], ["Pb", "2b", 0, 0.0082, 0.5], ["F", "4c", 0.0527, 0.2532, 0.8025], ["F", "4c", 0.0529, 0.7578, 0.7965], ["F", "4c", 0.2468, 0.0249, 0.6537]]}}, "values": {"formation_energy_eV_per_atom": -2.48, "energy_above_hull_meV_per_atom": 95, "cohesive_energy_eV_per_atom": 3.65, "band_gap_eV": 0.06, "gap_is_direct": false, "least_direct_gap_eV": 0.45, "density_g_per_cm3": 5.69, "volume_Å3_per_atom": 20.33, "magnetic_order": "antiferromagnetic", "kind_of_order_is_decided_in_this_method": true, "net_moment_μB_per_formula_unit": 0.0, "formation_energy_with_spin_orbit_eV_per_atom": -2.428, "band_gap_with_spin_orbit_eV": 0.0, "dimensions_of_bonding": 3, "is_polar": true, "nearest_neighbours_Å": {"Tl–F": 2.39, "Pb–F": 2.4, "Rb–F": 2.81}, "neighbours": {"Rb": "6 F at 2.81 to 3.04 Å", "Tl": "6 F (2 at 2.39, 2 at 2.40 and 2 at 2.41 Å) [TlF₆ octahedron, angles 85 to 95°]", "Pb": "6 F (2 at 2.40 and 4 at 2.41 Å) [PbF₆ octahedron, angles 85 to 96°]", "F1": "1 Pb at 2.40 Å, 1 Tl at 2.40 Å (Pb–F–Tl 156°) and 2 Rb at 2.91 and 2.93 Å", "F2": "1 Tl at 2.39 Å, 1 Pb at 2.41 Å (Tl–F–Pb 155°) and 2 Rb at 2.89 and 2.92 Å", "F3": "1 Tl at 2.41 Å, 1 Pb at 2.41 Å (Tl–F–Pb 147°) and 2 Rb at 2.81 and 3.04 Å"}, "shortest_distances_of_other_pairs_Å": {"Rb–Tl": 3.95, "Rb–Pb": 3.97}, "lowest_mixture_of_other_formulas": [{"formula": "Rb3TlF6", "space_group": "P2_1/c", "share_of_atoms": 0.5, "formation_energy_eV_per_atom": -2.653, "structure_is_by_analogy": true}, {"formula": "RbPbF3", "space_group": "Pnma", "share_of_atoms": 0.25, "formation_energy_eV_per_atom": -2.706, "structure_is_by_analogy": true}, {"formula": "PbF2", "space_group": "Fm-3m", "share_of_atoms": 0.15, "formation_energy_eV_per_atom": -2.557, "structure_is_from": "the Materials Project"}, {"formula": "TlF", "space_group": "Pbcm", "share_of_atoms": 0.1, "formation_energy_eV_per_atom": -1.882, "structure_is_from": "the Materials Project"}], "energy_above_that_mixture_meV_per_atom": 95}, "notes_on_the_results": {"notes": ["Through its 6 F, Tl shares corners with 6 Pb. Through its 6 F, Pb shares corners with 6 Tl. That count leaves out Rb.", "With spin–orbit coupling any gap is at most 0.04 eV.", "In r²SCAN, a gap as narrow as this crystal's is often half the real one, or less."]}, "run_times": {"relaxation_and_ground_state": ["The learned potential PET-MAD, first guess at the structure, which DFT may not use (10 atoms): 15 s on 4 vCPUs (AMD EPYC).", "r²SCAN single point, 6 runs (10 atoms): from 16 s (5×5×5 k-mesh, light settings) to 31 s (240 k-points, light settings) on 4 vCPUs (Intel Xeon), summing to 2.5 min.", "r²SCAN single point, 8 runs: from 8 s (20 atoms, 64 k-points, spin-polarised, light settings) to 2.2 min (40 atoms, 60 k-points, spin-polarised, light settings) on 16 vCPUs, summing to 4.8 min.", "r²SCAN relaxation, 3 runs (spin-polarised): from 17 s (20 atoms, 64 k-points, 6 steps) to 70 s (10 atoms, 192 k-points, 7 steps) on 16 vCPUs, summing to 2.5 min.", "r²SCAN single point with band energies, 4 runs (20 atoms, spin-polarised): from 22 s (96 k-points, bands at 83 k-points) to 45 s (32 k-points, bands at 12 k-points) on 16 vCPUs, summing to 2.1 min.", "r²SCAN+SOC single point with band energies (20 atoms, 32 k-points, bands at 12 k-points): 19 s on 16 vCPUs (AMD EPYC).", "Together these used 2.8 vCPU-hours."]}}